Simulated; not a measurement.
{"series": "one dangling bond's passivants (at H105, a dangling bond on O, backed by one Ge) in a stack of GeO₂ on Ge(001) (model 2), by the passivant", "what_changes": "the passivant", "about": "These values are gathered from the members' own records, and the series may have further members that aren't given here. A pair of members is compared in the methods that have both. The methods disagree on it if two put it in opposite orders, each by more than any stated margin, and it's otherwise too close to tell if one is within that margin. Signs are counted likewise. A percentage is null where the mean size is within the margin. Agreement between methods doesn't show that they're right.", "quantities": [{"quantity": "the energy that passivation takes up, in eV, with atoms exchanged with their elements and the Fermi level at mid-gap in Ge", "methods_and_checks": ["Plane-wave PAW DFT, with waves that fade out about a cutoff of 510 eV and end at 561, the one k-point (¼, ¼, ¼) and 0.01 eV of Gaussian smearing. The meta-GGA r²SCAN and the screened hybrid HSE06 each relaxed all the atoms, at a fixed lattice. The learned potential PET-MAD proposed the forms. Each defect is in its lowest held charge, and a group such as OH is whole unless a note says otherwise. A layer's band edges are calculated apart, in the same functional on a k-mesh, and lined up by the potential at its inner atoms. They are the bulk material's, and lack a thin layer's confinement, though a monolayer's are those of the lone sheet. A crystal's have r²SCAN's shift from spin–orbit coupling, which nothing else has, and a glass's lie in the tails of its bands. Against 10 measured activation energies of H₂'s reaction with dangling bonds and of the H's loss, with zero-point terms, HSE06 was 0.35 eV off on average (16% of their size). That missed our marks, but beat predicting no change between like cases. The others' mean misses were: HISS 0.36 eV (17%), r²SCAN 0.39 eV (18%). At the Si and Ge of a channel, its barriers counted from H₂ in the gas were on average 0.33 eV too low (21%), and its energies to free an H atom 0.48 eV too high (18%). Some of the measured barriers count from H₂ dissolved in the oxide, which could move that first error by 0.1 eV (6%) either way. Those are all in Si, SiGe, SiC or SiO₂, and no other material's, passivant's or step's energy was checked. r²SCAN's anharmonic X–H stretches were on average 2.6% from 12 measured ones, some of them on free surfaces. That failed our check, as it did no better between like cases than predicting no change. Against 10 measured levels of dangling bonds at Si and SiC under SiO₂, HSE06 was 0.58 eV off on average (28% of the gap). That failed our check, as it did no better between like cases than predicting no change. On Si its +1/0 levels were on average 0.31 eV too low (28%), and its 0/−1 levels 0.13 eV too high (12%). On SiC those of a C adatom over a second-layer C, which may not be the measured centre, were 2.01 eV too high (62%). Against 46 measured levels of main-group defects in bulk crystals, placed in the middle of such stacks' channels, HSE06 gave a value for 43, and was 0.13 eV off on average (7% of the gap). That missed our marks, but beat predicting no change between like cases. Against 24 measured levels of transition metals placed likewise, HSE06 was 0.18 eV off on average (13% of the gap). That passed our check. Against 9 measured levels in insulators, which are less surely assigned, HSE06 gave a value for 7, and was 0.54 eV off on average (8% of the insulator's calculated gap), mostly too low. That missed our marks, but beat predicting no change between like cases. Against 36 measured valence offsets at insulators, HSE06 was 0.73 eV off on average (36% of their size), mostly too low. That missed our marks, but beat predicting no change between like cases. HSE06's isotropic hyperfine couplings were a median of 22% from 9 measured ones. That missed our marks, but beat predicting no change between like cases. For GeO₂ on Ge(001) (model 2), the HSE06 barrier for holes from Ge into amorphous GeO₂, as a mean over its interfaces, is 0.71 eV (18%) under the median of 3 laboratories' measurements, which span 0.9 eV. "], "members": [{"member": "F in place of the O", "note": "At mid-gap HSE06 has the charge −1 when bare, and 0 with the passivant.", "HSE06": -2.23, "HISS": -2.48, "r²SCAN": -2.07}, {"member": "H", "note": "At mid-gap HSE06 has the charge −1 when bare, and 0 with the passivant.", "HSE06": -1.73, "HISS": -2.01, "r²SCAN": -1.55}], "agreement": {"margin": 0.05, "all methods": {"on_each_member's_sign": {"agree": 2, "disagree": 0}, "on_each_pair's_order": {"agree": 1, "disagree": 0}}, "HISS against HSE06": {"on_each_member's_sign": {"agree": 2, "disagree": 0}, "on_each_pair's_order": {"agree": 1, "disagree": 0}, "mean_difference": -0.265, "mean_absolute_difference_as_percent_of_the_mean_size": 13.4, "mean_absolute_difference_in_changes_between_members_as_percent_of_their_mean_size": 6.0}, "r²SCAN against HSE06": {"on_each_member's_sign": {"agree": 2, "disagree": 0}, "on_each_pair's_order": {"agree": 1, "disagree": 0}, "mean_difference": 0.17, "mean_absolute_difference_as_percent_of_the_mean_size": 8.6, "mean_absolute_difference_in_changes_between_members_as_percent_of_their_mean_size": 4.0}}}]}